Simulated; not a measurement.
{"material": "amorphous Fe₆₈B₁₈Zr₁₄", "nominal_atomic_percent": {"B": 18.0, "Fe": 68.0, "Zr": 14.0}, "how_its_cells_were_made": "The learned potential PET-OMat-S 1.0 cooled 4 melts of about 100 atoms (starting temperature 2900 to 3200 K) at 81 to 87 K/ps, with its pressure corrected to DFT's, to 45% of their starting temperature, and then to 300 K in a few ps. VASP, in r²SCAN at one k-point, with collinear spin from a ferromagnetic start, then relaxed each glass's atoms and volume at 0 K. So fast a quench leaves more disorder than a real glass has, and the composition may really crystallise or unmix.", "cell": "Number 4 of 4. One cell's values scatter about the glass's.", "atoms_in_the_cell": {"B": 18, "Fe": 68, "Zr": 14}, "structure": {"method": "A learned potential's quench, relaxed in r²SCAN by VASP.", "cubic_cell_side_angstrom": 10.664, "positions_angstrom": {"B": [[3.78, 4.95, 5.71], [9.56, 9.27, 0.76], [4.79, 8.64, 9.88], [3.99, 7.06, 9.51], [1.63, 1.73, 5.25], [1.56, 7.9, 1.63], [2.63, 7.81, 6.92], [0.57, 3.92, 6.72], [8.7, 7.8, 2.58], [9.09, 1.79, 9.97], [5.51, 4.94, 1.31], [9.44, 6.35, 10.43], [4.53, 0.0, 2.0], [7.56, 5.06, 5.67], [10.16, 3.43, 3.6], [5.75, 3.89, 8.1], [6.32, 2.53, 4.13], [8.28, 9.85, 8.17]], "Fe": [[8.06, 9.98, 1.95], [6.58, 9.7, 6.88], [9.55, 2.94, 7.9], [3.75, 6.94, 5.43], [4.69, 10.05, 4.11], [8.44, 10.41, 10.17], [8.2, 4.07, 3.83], [5.7, 6.88, 0.21], [1.1, 1.89, 7.33], [6.2, 0.74, 2.71], [8.67, 3.9, 10.04], [10.02, 7.23, 5.67], [3.37, 7.86, 0.67], [6.53, 3.19, 2.14], [3.15, 5.93, 7.89], [3.46, 1.17, 6.35], [10.08, 0.51, 8.44], [5.79, 7.95, 5.16], [5.58, 5.89, 8.73], [1.99, 1.26, 1.33], [0.03, 0.13, 5.45], [7.57, 2.94, 5.9], [6.8, 8.76, 9.15], [9.5, 8.24, 9.32], [3.63, 10.2, 0.19], [7.54, 1.63, 0.74], [2.37, 1.23, 9.29], [4.9, 7.85, 7.59], [2.69, 3.45, 6.37], [2.78, 5.11, 3.83], [7.97, 6.57, 4.28], [1.56, 6.68, 9.95], [6.24, 4.1, 10.18], [0.82, 7.86, 7.86], [8.47, 0.67, 6.46], [1.28, 3.58, 2.27], [9.58, 4.82, 5.72], [0.35, 2.44, 10.11], [4.3, 6.37, 2.24], [0.11, 4.87, 0.39], [2.93, 8.65, 8.81], [7.92, 8.0, 0.5], [2.73, 9.76, 2.33], [7.62, 4.52, 7.74], [10.34, 7.41, 1.09], [6.08, 10.17, 0.31], [2.3, 3.5, 0.07], [9.48, 3.14, 1.63], [5.13, 3.14, 6.23], [10.06, 2.4, 5.58], [3.76, 9.37, 6.12], [1.71, 10.12, 7.3], [2.66, 7.66, 3.44], [2.05, 5.81, 1.51], [1.32, 8.43, 5.36], [0.67, 1.54, 3.39], [10.04, 0.79, 1.09], [1.12, 3.71, 4.7], [2.25, 10.5, 4.57], [3.94, 3.1, 8.56], [6.05, 0.9, 5.43], [1.53, 5.85, 6.02], [9.83, 9.23, 6.94], [7.72, 6.19, 9.5], [1.68, 4.07, 8.55], [5.64, 5.52, 6.48], [3.75, 3.98, 1.92], [3.87, 5.22, 10.49]], "Zr": [[7.11, 1.73, 8.51], [8.05, 9.27, 4.63], [8.55, 1.42, 3.59], [7.92, 5.56, 1.58], [3.76, 2.09, 3.73], [6.0, 8.32, 2.46], [1.05, 9.61, 10.4], [0.08, 9.42, 2.99], [0.01, 6.02, 3.33], [10.23, 5.6, 8.23], [4.71, 1.98, 0.39], [4.63, 0.0, 8.42], [5.64, 4.95, 3.96], [7.74, 7.22, 7.06]]}}, "density": {"method": "The volume that VASP's r²SCAN gave after the learned potential's quench.", "known_error": "Against 31 measured amorphous metals it was 3% high on average, and its root-mean-square error in a change was 9%.", "g_per_cm3": 7.21}}